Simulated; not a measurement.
{"formula": "BaCu2P4", "space_group": "Fddd", "property": "optical response and colour of a metal", "method": {"name": "r²SCAN", "program": "dft", "known_error": "In our tests on 21 metals, its reflectance near 633 nm missed the measured one by 4 percentage points in the median, but by 19 to 28 in copper, TiN and AuAl₂, and in an earlier test by 38 in VN."}, "notes": ["The spectrum is that of independent particles, without local fields or spin–orbit coupling. The free electrons' damping isn't calculated, but taken as 0.1 eV. The transitions between bands are smeared by 0.1 eV, and their lifetimes, which would smooth peaks and dips, are left out.", "A reflectance is a flat surface's at normal incidence, and the colour is that of its mirror reflection in daylight. They and ε are means over polarisations. The film is free-standing and has that mean ε, and the sunlight is AM1.5G. The sphere is far smaller than the wavelength, and a value for a range is a mean over photon energy.", "r²SCAN puts the filled d bands of Cu too high, so any transitions from them begin too low, in a true metal by some tenths of an eV."], "caution": "Some of these results are doubtful; see the notes after them.", "structure": {"origin_choice": 2, "cell": {"a": 5.436, "b": 10.205, "c": 18.949}, "sites": [["Ba", "8a", 0.125, 0.125, 0.125], ["Cu", "16g", 0.125, 0.125, 0.5033], ["P", "32h", 0.0578, 0.3154, 0.5707]], "relaxed_in": "r²SCAN", "starting_structure": "a calculated one from the Materials Project"}, "values": {"unscreened_plasma_energy_of_free_electrons_eV": null, "polarisation_of_plasmon_and_onset": "none, as they are those of the mean ε", "lowest_plasmon_eV": null, "interband_onset_eV": null, "reflectance_percent": {"450 nm": 42, "550 nm": 43, "633 nm": 40, "650 nm": 40}, "permittivity_at_633_nm": {"ε1": 16, "ε2": 9.7}, "interband_ε2": {"0.5 eV": 5.9, "0.75 eV": 7.7, "1 eV": 7.1, "1.25 eV": 6.9, "1.5 eV": 6.8, "2 eV": 10, "3 eV": 13, "5 eV": 8.8}, "colour_CIELAB": {"L*": 71, "a*": -1, "b*": 0, "C*": 1}, "sunlight_absorbed_by_an_opaque_piece_percent": 61, "daylight_through_a_10_nm_film_percent": 30, "width_of_hyperbolic_range_eV": 0.0, "absorption_of_a_small_sphere_in_water_um2_per_um3": {"400 to 700 nm": 8.8, "700 to 1350 nm": 2.9}, "mean_interband_ε2_from_800_to_2500_nm": 7.0}, "ground_state": {"method": "r²SCAN", "program": "dft", "energy_above_hull_meV_per_atom": 0, "magnetic_order": "none"}, "notes_on_the_results": {"notes": ["In this method it is a semimetal, whose few free carriers depend on how the Fermi level is smeared. Their plasma energy comes out about 1.5 eV (1.4 along a, 1.6 along b and 1.5 along c), which is too rough to count as a value, and the plasmon gets none either.", "Up to 8 eV, the mean ε₂ of the transitions between bands has a local peak of 14 at 3.2 eV. It is already over 1 at 0.3 eV, the lowest energy that is looked at, so no onset is given.", "At 633 nm, depending on the polarisation, it reflects 42% along a, 37% along b and 42% along c, a contrast of 5 points.", "The absorption of a small sphere of it in water has no strong, clear peak between 0.5 and 5 eV, but rises to 53 μm² per μm³ by 5 eV. The sphere's plasmon needs ε₁ near −3.5 and a small ε₂.", "From 4.44 eV to 6.55 eV, ε₁ is negative for one polarisation and positive for another, and that is the widest of several such stretches. But to count as hyperbolic it has to be larger in size than ε₂ in both, and no such range is 0.05 eV wide. Within that stretch it comes nearest at 5.18 eV, where ε is −0.83 + 8.7i along a, 1.2 + 7.9i along b and −1.2 + 7.9i along c."]}, "run_times": {"this_property": ["r²SCAN single point with independent-particle optics (14 atoms, 320 k-points, 87 empty bands): 10 min on 16 vCPUs (AMD EPYC)."]}}